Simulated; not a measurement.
{"formula": "La2SnS5", "space_group": "Pbam", "property": "point defect", "of": {"defect": "Sn on S's site", "site": ["S", "4g", 0.1867, 0.0697, 0]}, "method": {"name": "HSE06 supercell at one k-point, with the atoms held where r²SCAN left them after a search in PBEsol, and corrected for its size", "program": "VASP 6.6.1, with our DFT code for the band gap and the permittivities, and pydefect 0.10.1 for the correction", "known_error": "This sort of defect wasn't checked systematically, but donors' levels deeper than 0.1 eV were 0.3 eV from measured ones on average, and anion vacancies' 0.5 eV."}, "notes": ["Charges from +4 to −2 were calculated, in a supercell of 64 atoms whose images lie 11.3 Å apart. There, at one mean-value k-point, away from Γ, VASP relaxed 25 defect structures with PBEsol, and then, with r²SCAN, the best at each charge that the defect held. A relaxation stops, often at its first step in the second functional, once it is predicted to gain under 4 meV more in the first or 8 meV in the second, and that gain is counted. One that runs out of steps may have up to 50 meV left. The size correction (after Kumagai and Oba) uses a static permittivity of 22 to 27 by axis, from our DFT code's perturbation theory with r²SCAN. That functional gives this crystal a direct gap of only 0.31 eV, so the permittivity is a rough one, from a coarse k-mesh that avoids the points of high symmetry. Of three sites it is on the one that is lowest at a charge of −2, by 1.31 and 1.45 eV in PBEsol. Its other charges were started only there, and on another site its levels may differ."], "caution": "Some of these results are doubtful; see the notes after them.", "structure": {"cell": {"a": 7.978, "b": 11.352, "c": 4.024}, "sites": [["La", "4g", 0.0742, 0.3312, 0], ["Sn", "2b", 0, 0, 0.5], ["S", "2d", 0, 0.5, 0.5], ["S", "4g", 0.1867, 0.0697, 0], ["S", "4h", 0.1431, 0.7987, 0.5]], "relaxed_in": "r²SCAN", "starting_structure": "a calculated one from the Materials Project"}, "values": {"host_band_gap_eV": 0.59, "stable_charges": null, "transition_levels": [{"charges": "+4/+3", "above_valence_band_eV": 0.19, "below_conduction_band_eV": 0.4}, {"charges": "+3/+2", "above_valence_band_eV": 0.35, "below_conduction_band_eV": 0.25}, {"charges": "+2/+1", "above_valence_band_eV": null, "below_conduction_band_eV": null}, {"charges": "+1/0", "above_valence_band_eV": null, "below_conduction_band_eV": null}]}, "ground_state": {"method": "r²SCAN", "program": "our DFT code", "energy_above_hull_meV_per_atom": 0, "magnetic_order": "none"}, "notes_on_the_results": {"notes": ["VASP then ran HSE06 on five of the defect's structures and on the perfect cell, with the atoms held. Those are the states that were stable in r²SCAN or might become so, and the hybrid hasn't tested any other charge. The valence-band top is the perfect cell's highest level, moved by r²SCAN's step from its k-point to the true top, and the gap of 0.6 eV is HSE06's by our DFT code. These values leave out spin–orbit coupling, which hardly changes the ground state's gap.", "As the Fermi level rises through the gap, the defect's charge seems to go from +4 to +3, then +2, then +1, then 0. (+4/+3) lies 0.19 eV above the valence-band top and 0.40 eV below the conduction-band bottom. (+3/+2) lies 0.35 eV above the valence-band top and 0.25 eV below the conduction-band bottom. (+2/+1) isn't settled: at a charge of +1, not every starting structure settled in the search for a distortion that traps its electron. (+1/0) isn't settled: at a charge of +1, not every starting structure settled in the search for a distortion that traps its electron. It isn't known whether the defect can turn negative.", "Counting from the valence-band top, the study from r²SCAN's energies, in the same gap, has (+4/+3) at 0.15 eV; (+3/+2) at 0.33 eV; (+2/0) at 0.57 eV.", "At a charge of +2, it has 2 S at 2.55 to 2.71 Å, 1 Sn at 2.94 Å and 3 La at 3.22 to 3.49 Å, where S had 2 Sn at 2.63 Å and 3 La at 3.10 to 3.31 Å (of which 1 Sn is now 3.55 Å away), and lies 0.5 Å off the site. At a charge of +3, with one unpaired electron and 48% of the atoms' spin on one Sn, it has 2 S at 2.59 Å and 2 La at 3.26 to 3.36 Å, where S had 2 Sn at 2.63 Å and 3 La at 3.10 to 3.31 Å (of which 1 La is now 3.41 Å away and 2 Sn are now 3.32 to 3.38 Å away), and lies 0.4 Å off the site. At a charge of +4, it has 3 S at 2.47 to 2.87 Å and 1 La at 3.34 Å, where S had 2 Sn at 2.63 Å and 3 La at 3.10 to 3.31 Å (of which 2 La are now 3.47 to 3.54 Å away and 2 Sn are now 3.16 to 3.83 Å away), and lies 0.8 Å off the site.", "That near the valence-band top, and at so high a charge, (+4/+3) may not lie in the gap at all, given the error of the correction for the cell's size.", "These further numbers aren't settled. By HSE06's own states, at +4, +3, +2, +1 and 0, the metastable (+1/0) lies 0.04 eV below the conduction-band bottom, and (+2/+1) lies 0.07 eV inside the conduction band.", "No charge more positive than +4 was calculated, though it may reach one, so a level may be missing. Only the nearest neighbours are listed, so longer bonds may be left out.", "The charge +3 is stable by only 0.08 eV, which is within this method's error, so it may not be stable at all.", "The remaining notes are on the crystal's structure and ground state.", "In r²SCAN, a gap as narrow as this crystal's is often half the real one, or less."]}, "run_times": {"this_property": ["Our DFT code, r²SCAN single point (16 atoms, 24 k-points): 13 s on 4 vCPUs (AMD EPYC).", "Our DFT code, HSE06 single point with band energies, 2 runs (16 atoms, 48 k-points): 2.0 min (bands at 1 k-point) and 2.6 min (bands at 4 k-points) on 32 vCPUs (AMD EPYC).", "Our DFT code, r²SCAN single point with band energies (16 atoms, 72 k-points, bands at 4 k-points): 24 s on 4 vCPUs (AMD EPYC).", "Our DFT code, r²SCAN DFPT permittivity and Born charges with their ground state (16 atoms, 30 k-points): 2.5 min on 16 vCPUs (AMD EPYC).", "Our DFT code, r²SCAN DFPT Γ-point phonons with their ground state (16 atoms, 30 k-points): 21 min on 16 vCPUs (AMD EPYC).", "pydefect, finite-size charge corrections, 33 runs: 2 to 3 s each on 4 vCPUs (AMD EPYC), summing to 80 s.", "Its runs, timed or not, include those on the perfect crystal, and the semilocal search for the defect's structures."]}}